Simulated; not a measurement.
{"film": "amorphous In–Ga oxide (In:Ga = 1:2)", "defect": "one added H", "method": "Plane-wave PAW DFT in VASP 6.6.1, with the potentials In_d, Ga_d_GW, Zn, O and H, at 450 eV, in a periodic amorphous cell of about 72 metal atoms, made self-consistent at the one k-point (¼, ¼, ¼). Each run begins with a rough one in PBEsol, which in a charged cell gives a BRMIX warning, as it starts from neutral atoms. Every run is a single point at a structure that r²SCAN relaxed in our DFT code, in a cell that a learned potential had quenched. A defect's structure is a minimum from a search about one site. It needn't be the lowest there, nor its charge the stable one. The cell has one defect for about 100 O, and a uniform background cancels any charge. Its O are matched to the perfect film's by the least movement, which also names any vacant site, and a distance from the defect is from the nearest of that site and its H. r²SCAN and LAK are meta-GGAs, and HSE06 is a screened hybrid. A shift is a core electron's binding energy, as XPS sees it, less its element's mean in the perfect cell. An initial-state shift has no hole, and is that of the depth of r²SCAN's 1s level, for the metals too. A shift with the hole comes from the cost in total energy of taking an electron from one atom's O 1s, In 3d, Ga 2p or Zn 2p shell and out of the cell, while the valence electrons relax, without spin, and the atoms and the other core electrons are held. That cost less the 1s level's depth is set against its mean over eight O, or two atoms of that metal, drawn at random from the perfect cell, and the difference is added to the initial-state shift. A defect's cell is aligned with the perfect one on the levels of the half of the atoms that lie furthest from the defect. The atoms described are any hydroxyl's O, the nearest metal to any H on metal and, where electrons are trapped, the nearby metal or pair of metals whose spheres gain most s electrons in r²SCAN. Beside an H, those must also match the metals that hold the electrons in our DFT code. If that leaves no O or no metal, the most changed one is added, which is that within 4 Å whose 1s level the defect moves most, up or down. In, Ga and Zn count as bonded to O within 2.65, 2.35 and 2.5 Å, and to H within 2.45, 2.2 and 2.25, and H to O within 1.3.", "film's_making": "The film is modelled by 8 cubic, periodic and stoichiometric cells of 180 atoms, with no surface and no hydrogen of their own. A learned potential cooled each from a melt, at 10 K/ps from 1,900 to 700 K, at no pressure. r²SCAN relaxed the cells to zero pressure, though a cube keeps a shear stress of about 1 GPa, and aged them: it put a vacancy (neutral, and +2) or a proton at each O, or a hydride beside each metal atom, relaxed, undid that and relaxed again, and kept any form that was over 0.04 eV lower with no O–O or metal–metal bond. A wider search can still find lower ones. A sputtered or ALD film isn't made so, and its structure may differ.", "known_errors": "An initial-state shift can have the wrong sign beside a defect: in our first 450 or so defects, r²SCAN's hole added 0.4 to 1.0 eV at a hydroxyl, and took 0.3 to 1.0 eV from a metal with trapped electrons, 0.2 ± 0.1 from a hydride's metal and 0.1 ± 0.2 from an O beside a vacancy. Beside a charged defect that was alone, with no free carriers, the shifts would be roughly 0.2 eV higher for each positive charge and lower for each negative one, which can be 100% of them, and that isn't added. The few drawn atoms leave the zero of the shifts with a hole unsure by about 0.04 eV, or 8% of a shift of 0.5 eV. In five defects' cells, a cutoff of 600 eV or four k-points moved r²SCAN's shifts by at most 0.01 eV, or 2% of their mean size. Between gases, such shifts were within about 5% of those of PySCF with all electrons, though each metal had only two or three gases. No larger cell was tried, and no second code has repeated a film.", "lab_check": "Against hydroxyls' measured O 1s shifts in eight crystalline hydroxides and oxyhydroxides, r²SCAN's were 14% (0.16 eV) off on average, mostly too small, which passes our bar of 25%. LAK's and HSE06's were 12% off. In amorphous InGaZnO₄, ZnGa₂O₄ and ZnAl₂O₄, seven separations of O 1s from a metal's line, less the same in that metal's own oxide, were 92% (0.23 eV) off in r²SCAN, which misses that bar, though the sources themselves scatter by 0.1 to 0.3 eV. The shifts of metal–metal bonds in GaSe and InSe had the right sign and were 33% too small, but are too few for a test. No shift at a vacancy or a hydride was checked.", "series": "XPS shifts: added H atoms in amorphous In–Ga oxide (In:Ga = 1:2)", "cell": {"name": "cell 2, site 131", "atoms_with_no_defect": "In24 Ga48 O108", "side_Å": 13.1, "film's_density_g/cm³": 5.82}, "charge": "−1", "hydrogen_is": "a hydroxyl", "atoms_within_4_Å_of_the_defect_or_described_below,_by_their_numbers_in_this_cell,_xyz_in_Å": "H 180: 0.00 0.00 0.00; O 78: 0.07 0.86 -0.45; O 77: 0.60 -1.69 0.99; O 167: 0.06 -1.57 -1.77; In 1: 0.02 0.28 -2.62; In 21: 1.53 2.15 0.36; O 131: -2.63 -0.54 0.97; Ga 26: 1.38 -2.41 -0.85; O 86: 2.06 0.77 2.01; Ga 54: 1.05 -0.97 2.69; Ga 37: -2.06 0.40 2.39; O 80: -2.55 -0.39 -1.97; O 97: 3.10 0.92 -0.59; O 170: -0.58 -0.21 3.27; O 76: -2.87 1.86 -0.67; In 3: -1.84 -2.40 -1.94; Ga 45: -0.27 -3.37 1.31; O 179: 0.25 3.48 -1.02; Ga 40: -3.61 0.11 -0.49; O 156: -1.83 -3.18 0.19; Ga 24: -1.62 2.88 -1.63; O 93: -2.01 2.24 2.16; In 4: 3.58 -0.31 1.01; O 105: 3.14 -2.13 -0.09; O 164: 1.81 1.43 -3.04; O 165: -0.78 2.15 -3.15", "about_this_form": ["Its H is bonded as at charge +1, and metals nearby trap the two further electrons. Except in Ga-rich films with no In, such forms nearly always lie over their site's form at +1 in HSE06, even with the Fermi level at the conduction edge.", "The film doesn't go back once this defect is undone, so its changes include a lasting rearrangement."], "atoms": [{"line": "O 1s of atom 78", "is": "a hydroxyl's O", "neighbours_(and_how_many_O_each_metal_has)": "In at 2.11 Å (6 O), In at 2.24 Å (5 O); H at 0.976 Å", "from_the_defect_Å": 0.98, "in_the_perfect_film": "Ga at 2.11 Å (5 O), In at 2.18 Å (6 O), In at 2.18 Å (6 O), In at 2.31 Å (5 O)", "moved_from_there_Å": 0.44, "initial-state_shift_in_r²SCAN_eV": -0.12, "of_which_the_change_from_the_perfect_film_eV": 0.26, "shift_with_the_hole_eV": {"r²SCAN": 0.4, "LAK": 0.54, "HSE06": 0.4}}, {"line": "In 3d of atom 3", "is": "a metal with a share of the trapped electrons", "neighbours": "O at 2.08, 2.13 and 2.26 Å; nearest metal Ga at 2.59 Å", "from_the_defect_Å": 3.59, "in_the_perfect_film": "O at 2.09, 2.12, 2.14, 2.15, 2.18 and 2.28 Å; nearest metal Ga at 3.09 Å", "moved_from_there_Å": 2.32, "s_electrons_gained_in_r²SCAN": 0.25, "initial-state_shift_in_r²SCAN_eV": -0.2, "of_which_the_change_from_the_perfect_film_eV": 0.39, "shift_with_the_hole_eV": {"r²SCAN": -0.72, "LAK": -0.76, "HSE06": -0.81}}], "other_atoms_within_4_Å": {"columns": "the atom (and its neighbours), its distance from the defect in Å, its initial-state shift in r²SCAN, and the change in that from the perfect film, in eV", "rows": ["O 77 (Ga3, was InGa2) 2.05 -0.68 -0.29", "O 167 (In2Ga) 2.37 -0.45 -0.27", "In 1 (5 O) 2.63 -0.22 -0.33", "In 21 (6 O) 2.66 0.38 -0.14", "O 131 (InGa2, was In2Ga2) 2.85 -0.52 -0.64", "Ga 26 (5 O, was 4 O) 2.91 -0.25 -0.17", "O 86 (In2Ga2) 2.99 0.23 0.03", "Ga 54 (5 O, was 6 O) 3.05 -0.05 0.05", "Ga 37 (4 O) 3.18 -0.47 -0.17", "O 80 (InGa2) 3.25 -0.13 0.53", "O 97 (In2Ga) 3.29 0.00 -0.12", "O 170 (InGa2) 3.33 -0.29 -0.01", "O 76 (Ga3) 3.48 -0.28 0.13", "Ga 45 (5 O) 3.62 -0.14 -0.05", "O 179 (In3Ga) 3.63 0.27 -0.03", "Ga 40 (5 O, was 6 O) 3.65 -0.34 0.06", "O 156 (In2Ga2) 3.67 -0.03 0.13", "Ga 24 (5 O) 3.68 0.10 0.08", "O 93 (Ga2) 3.71 -0.29 0.01", "In 4 (5 O) 3.73 0.31 0.02", "O 105 (In2Ga2) 3.79 0.61 -0.04", "O 164 (In2Ga) 3.82 -0.04 -0.11", "O 165 (In2Ga2) 3.89 -0.03 0.11"]}, "initial-state_shifts_in_r²SCAN_of_the_cell's_107_O_other_than_a_hydroxyl's": {"mean_change_from_the_perfect_film_of_the_14_within_4_Å_eV": -0.04, "greatest_eV": {"here": 0.89, "at_the_same_sites_in_the_perfect_film": 0.82}, "number_over_+0.8_eV": {"here": 2, "at_the_same_sites_in_the_perfect_film": 1}}, "rough_addition_to_the_shifts_beside_the_defect_if_it_were_alone,_with_no_background_or_free_carriers,_as_a_point_charge_in_the_film's_calculated_static_permittivity_eV": -0.2, "mean_seconds_for_one_hole_on_16_vCPUs,_with_the_last_two_starting_from_r²SCAN's_orbitals": {"the start in PBEsol": 340, "r²SCAN": 491, "LAK": 601, "HSE06": 3607}, "run_times": ["r²SCAN ground state, with core levels and field gradients, in VASP, 2 runs (180 to 181 atoms): 689 to 780 s each on 16 vCPUs (AMD EPYC, Intel Xeon).", "single points with a core hole in r²SCAN, then LAK, then HSE06, in VASP, 2 runs (181 atoms): 4,867 to 5,215 s each on 16 vCPUs (AMD EPYC, Intel Xeon).", "LAK ground state, with core levels and field gradients, in VASP (181 atoms): 877 s on 16 vCPUs (AMD EPYC).", "HSE06 ground state, with core levels and field gradients, in VASP (181 atoms): 3,647 s on 16 vCPUs (AMD EPYC)."]}